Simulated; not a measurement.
{"formula": "RbCdCl3", "space_group": "Pnma", "property": "point defect", "of": {"defect": "O on Cl's site", "site": ["Cl", "4c", 0.4737, 0.25, 0.1012]}, "method": {"name": "HSE06 supercell at one k-point, with the atoms held where r²SCAN+rVV10 left them after a search in PBEsol, and corrected for its size", "program": "VASP 6.6.1, with our DFT code for the band gap and the permittivities, and pydefect 0.10.1 for the correction"}, "notes": ["Charges from +1 to −1 were calculated, in a supercell of 60 atoms whose images lie 9.7 Å apart. There, at one mean-value k-point, away from Γ, VASP relaxed 14 defect structures with PBEsol, and then, with r²SCAN+rVV10, the best at each charge that the defect held. A relaxation stops, often at its first step in the second functional, once it is predicted to gain under 4 meV more in the first or 8 meV in the second, and that gain is counted. One that runs out of steps may have up to 50 meV left. The size correction (after Kumagai and Oba) uses a static permittivity of 5.5 to 7.6 by axis. Of three sites it is on the one that is lowest at a charge of −1, by 0.59 and 1.17 eV in PBEsol. Its other charges were started only there, and on another site its levels may differ.", "Only the nearest neighbours are listed, so longer bonds may be left out.", "The remaining notes are on the crystal's structure and ground state.", "The gap of a halide in r²SCAN+rVV10 is typically 25 to 35% too narrow, by our tests."], "caution": "Some of these results are doubtful; see the notes after them.", "values": {"host_band_gap_eV": 5.12, "stable_charges": [1, 0, -1], "transition_levels": [{"charges": "+1/0", "above_valence_band_eV": 1.38, "below_conduction_band_eV": 3.74}, {"charges": "0/-1", "above_valence_band_eV": 2.21, "below_conduction_band_eV": 2.91}]}, "structure": {"cell": {"a": 8.882, "b": 4.017, "c": 14.893}, "sites": [["Rb", "4c", 0.0745, 0.25, 0.1736], ["Cd", "4c", 0.334, 0.25, 0.9434], ["Cl", "4c", 0.2125, 0.25, 0.7909], ["Cl", "4c", 0.331, 0.25, 0.5043], ["Cl", "4c", 0.4737, 0.25, 0.1012]], "relaxed_in": "r²SCAN+rVV10", "starting_structure": "a measured one from the Crystallography Open Database"}, "ground_state": {"method": "r²SCAN+rVV10", "program": "our DFT code", "energy_above_hull_meV_per_atom": 0, "magnetic_order": "none"}, "notes_on_the_results": {"notes": ["VASP then ran HSE06 on three of the defect's structures and on the perfect cell, with the atoms held. Those are the states that were stable in r²SCAN or might become so, and the hybrid hasn't tested any other charge. The valence-band top is the perfect cell's highest level, moved by r²SCAN's step from its k-point to the true top, and the gap of 5.1 eV is HSE06's by our DFT code.", "As the Fermi level rises through the gap, the defect's charge goes from +1 to 0, then −1. (+1/0) lies 1.38 eV above the valence-band top and 3.74 eV below the conduction-band bottom. (0/−1) lies 2.21 eV above the valence-band top and 2.91 eV below the conduction-band bottom.", "Counting from the valence-band top, the study from r²SCAN+rVV10's energies, in the same gap, has (+1/0) at 1.14 eV; (0/−1) at 2.14 eV.", "At a charge of −1, it has 3 Cd at 2.14 to 2.18 Å and 1 Rb at 3.61 Å, where Cl had 3 Cd at 2.66 to 2.72 Å and 2 Rb at 3.47 to 3.71 Å (of which 1 Rb is now 4.07 Å away), and lies 0.5 Å off the site. At a charge of 0, with one unpaired electron and 88% of the atoms' spin on one O, it has 3 Cd at 2.26 to 2.31 Å, where Cl had 3 Cd at 2.66 to 2.72 Å and 2 Rb at 3.47 to 3.71 Å (of which 2 Rb are now 4.04 to 4.45 Å away), and lies 0.8 Å off the site. At a charge of +1, it has 1 Cl at 1.73 Å and 3 Cd at 2.40 to 2.48 Å, where Cl had 3 Cd at 2.66 to 2.72 Å and 2 Rb at 3.47 to 3.71 Å (of which 2 Rb are now 4.43 to 5.26 Å away), and lies 1.5 Å off the site.", "At a charge of +1, HSE06 leaves a force of 0.9 eV/Å, net of any in the perfect cell, on an atom, so that state might gain up to some tenths of an eV by relaxing.", "HSE06 often makes so wide a gap too narrow, by a few tenths of an eV or, in the widest, by over 2 eV, so levels may lie further from one edge or both than is given, and one just inside the true gap may be missed.", "The remaining notes are on the crystal's structure and ground state.", "Learned potentials relaxed some other structures of this formula and put them higher, and DFT didn't calculate them, so one may still be lower."], "on_the_method": {"known_error": "Only two deep acceptors' levels were checked, which were 0.06 and 0.13 eV deeper than measured."}}, "run_times": {"this_property": ["Our DFT code, r²SCAN single point, 2 runs (20 atoms): 18 s (20 k-points) and 30 s (84 k-points) on 4 vCPUs (AMD EPYC).", "Our DFT code, r²SCAN single point with band energies, 2 runs (20 atoms, 20 k-points): 10 s (bands at 22 k-points) and 18 s (bands at 61 k-points) on 16 vCPUs (AMD EPYC).", "Our DFT code, HSE06 single point with band energies (20 atoms, 18 k-points, bands at 2 k-points): 2.5 min on 16 vCPUs (AMD EPYC).", "Our DFT code, r²SCAN single point with band energies (20 atoms, 32 k-points, bands at 4 k-points): 23 s on 4 vCPUs (AMD EPYC).", "Our DFT code, r²SCAN DFPT Γ-point phonons, permittivity and Born charges with their ground state (20 atoms, 20 k-points, further k-points of its own for the field's response): 61 s on 16 vCPUs (AMD EPYC).", "pydefect, finite-size charge corrections, 15 runs: 2 to 3 s each on 4 vCPUs, summing to 33 s.", "Its runs, timed or not, include those on the perfect crystal, and the semilocal search for the defect's structures."]}}